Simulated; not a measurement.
{"formula": "Na2BiSnBr8", "space_group": "P2/m", "property": "band gap", "method": {"name": "HSE06, without phonons or spin–orbit coupling, but for the values that name the coupling", "program": "dft", "known_error": "We have no test on such magnets, and in our tests on 44 magnetic insulators of 3d metals HSE06 missed the measured gap by 0.7 eV on average."}, "notes": ["Whether the gap is direct is judged in the zone of the magnetic cell, which is twice as large as the crystal's primitive cell and folds its bands.", "That is with the moments along c, and is only an estimate, since a magnet's band edges may be other states in the two methods.", "The remaining notes are on the crystal's structure and ground state.", "r²SCAN+rVV10 can choose the wrong magnetic order, or give one to a crystal that really has none."], "values": {"band_gap_eV": 0.76, "gap_type": "indirect", "least_direct_gap_eV": 0.84, "band_gap_with_spin_orbit_eV": 0.76, "sizes_of_the_largest_moments_within_atomic_spheres_μB": {"Sn": 0.22, "Br": 0.11}}, "structure": {"cell": {"a": 6.533, "b": 8.474, "c": 6.88, "beta": 93.33}, "sites": [["Na", "2i", 0, 0.2506, 0], ["Bi", "1g", 0.5, 0, 0.5], ["Sn", "1h", 0.5, 0.5, 0.5], ["Br", "2m", 0.2498, 0, 0.1528], ["Br", "2n", 0.2521, 0.5, 0.1676], ["Br", "4o", 0.2591, 0.2556, 0.6505]], "relaxed_in": "r²SCAN+rVV10", "starting_structure": "a calculated one from the Alexandria database"}, "ground_state": {"method": "r²SCAN+rVV10", "program": "dft", "energy_above_hull_meV_per_atom": 72, "band_gap_eV": 0.28, "band_gap_with_spin_orbit_eV": 0.28, "magnetic_order": "antiferromagnetic"}, "notes_on_the_results": {"notes": ["Spin–orbit coupling doesn't change the gap in r²SCAN+rVV10 on this structure, and so is taken not to change HSE06's.", "The coupling changes the ground state's gap by at most a third, and on average narrows its direct gaps by under a third of the least one, so the bands are taken not to be inverted by it."]}, "run_times": {"this_property": ["HSE06 single point with band energies, 3 runs (24 atoms, 12 k-points, spin-polarised): from 62 s (bands at 9 k-points) to 78 s (bands at 10 k-points) on 32 vCPUs (Intel Xeon), summing to 3.4 min."]}}